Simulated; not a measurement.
{"formula": "Ti3RuPd2", "space_group": "P4/mmm", "property": "magnetocrystalline anisotropy and orbital moments", "method": {"name": "r²SCAN with spin–orbit coupling, in the projected form, by second variation, summed by tetrahedra", "program": "dft", "known_error": "On 20 ferromagnetic metals in our tests, given their measured structures and orders, it had the measured easy direction for 16 and the anisotropy constant within a factor of two for 10, but another order can reverse its sign. r²SCAN has no unique form for spins that can tilt. On 60 random magnets with small cells, in the DFT code but with smearing, older PAW data and coarser k-meshes, the spin–orbit part in its multicollinear form, which we trust less, differed from the projected form's by a median of 21%, and had the other sign for 6. In the projected form, second variation came within 10% of self-consistent runs for 56 of the 58 of those that had both."}, "notes": ["The anisotropy is for 0 K, and includes the dipolar energy. We haven't tested the orbital moments against measurements.", "The remaining notes are on the crystal's structure and ground state.", "r²SCAN can give a metal moments that are too large, or that the real one lacks, and can choose the wrong order."], "structure": {"cell": {"a": 3.02, "c": 10.085}, "sites": [["Ti", "1a", 0, 0, 0], ["Ti", "2g", 0, 0, 0.3473], ["Ru", "1d", 0.5, 0.5, 0.5], ["Pd", "2h", 0.5, 0.5, 0.1844]], "relaxed_in": "r²SCAN", "starting_structure": "a calculated one from the Alexandria database"}, "values": {"anisotropy_constant_MJ_per_m3": -0.034, "anisotropy_energy_meV_per_magnetic_atom": -0.02, "easy_plane_at_right_angles_to": "c", "direction_is_clear_of_the_k_point_error": true, "orbital_moments_μB": {"spins along c": {"Ti1": -0.008, "Pd": 0.002}, "spins along a": {"Ti1": 0.0, "Pd": -0.003}}}, "ground_state": {"method": "r²SCAN", "program": "dft", "energy_above_hull_meV_per_atom": 38, "magnetic_order": "antiferromagnetic"}, "notes_on_the_results": {"notes": ["In the calculated order, spins are parallel out to 9.55 Å, and opposed in all of the Ti1–Ti1 pairs at 10.09 Å and in all at 10.53 Å. An element's sites are numbered as they come in the structure. The real crystal's pattern can be another.", "Spin–orbit coupling is added to the collinear state by second variation. In r²SCAN the spin moments within atomic spheres are Ti1 ±0.77 μB.", "The spins lie in the plane at right angles to c. Along c they cost 0.0197 meV per magnetic atom more, so K = −0.0343 MJ/m³, to within about 0.0115 from the k-points and how they are summed.", "In meV per magnetic atom, the energy along a less that along c is made of −0.0075 from spin–orbit coupling in second variation with smearing, +0.0011 from removing the smearing and −0.0132 from the dipolar fields between the atoms (without a sample's shape). Half the change in each element's spin–orbit energy is Ti −0.0018, Ru +0.0075, Pd −0.0131. That splits what two elements cause together equally between them, and would add up to the first part if second order were exact.", "Orbital moments are means over a site's atoms, projected on orthogonalised (Löwdin) atomic orbitals, in second variation, and positive where parallel to the atom's spin.", "The dipolar part is summed over the spin density of the run without spin–orbit coupling. It leaves out each atom's field on itself, taking an atom to be all the points that lie nearest to it. With touching spheres as the atoms, it would be −0.0140 meV per magnetic atom, in place of −0.0132.", "In its projected form, r²SCAN sees the spin density only along the direction that is being tested, so a tilt of the spins away from that direction has no exchange field.", "The finest k-mesh has 1,568 points. The directions' energies are summed on it by tetrahedra, which have no smearing but converge more slowly with the k-mesh. The density, the spin and orbital moments and the elements' shares have a Gaussian smearing of 0.1 eV. The PAW data and the cutoff, of 495 eV, are the defaults of the DFT code."]}, "run_times": {"this_property": ["r²SCAN single point (12 atoms, 196 k-points, spin-polarised): 15 s on 4 vCPUs (Intel Xeon).", "NumPy and SciPy, dipolar sum over the spin density: 4 s on 4 vCPUs (Intel Xeon).", "r²SCAN single point with force-theorem magnetic anisotropy, continued from the converged state, 2 runs (12 atoms, 196 k-points, spin-polarised): 47 s and 2.5 min (1,568-point k-mesh for the non-self-consistent bands) on 4 vCPUs (Intel Xeon).", "Together these used 14 vCPU-minutes."]}}